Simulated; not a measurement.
{"subject": "Segregation of B to the coincidence interface of Cu(111) with bcc Ta(110)", "series": ["Guests at the coincidence interface of Cu(111) with bcc Ta(110), in which the guest changes", "B at the interfaces of Cu (fcc), in which the other material or the faces that meet changes"], "method": "Plane-wave PAW r²SCAN, at a cutoff of 450 eV, with no spin–orbit coupling, zero-point energy or entropy. The periodic cell has 138 sites and one guest for every 0.78 nm² of the interface, 8.8 Å from its images. Its size is fixed, and its second interface, whose atoms are held, is 14.7 Å away across the Cu. The learned potential PET-MAD proposed forms at the interface from 104 starts. r²SCAN relaxed 8 of those forms, mostly the likeliest to be lowest. The perfect crystal, in a cell of 108 sites, was searched likewise. The starts had the guest both on sites and in holes, and an atom that it replaces goes to the perfect crystal. A guest beside a vacancy wasn't tried, and a large one may lie lower there. Nor was it tried on the sites of the Ta or inside that, where it may lie lower. Relaxations ran to 0.015 eV/Å, looser than the program's default, on 5 k-points with a Gaussian smearing of 0.25 eV. Each energy is a single point on 31 k-points, at a smearing of 0.15 eV, with a search for lower electronic states, extrapolated to no smearing. In those the program solves a few k-points and interpolates to the rest, which isn't its default, and the search's trials take a coarser mesh. The other cells' meshes are about as dense. The other methods are such single points on r²SCAN's lowest structures, scaled to their own volume of Cu: PBEsol (360 eV, lengths × 0.9964) and RPBE (360 eV, lengths × 1.0269). Neighbours are an element's atoms up to 1.25 times as far as its nearest. A segregation energy is a form's energy less that of the guest's lowest form in the perfect crystal, so a negative one means that the interface binds it. Whether the guest would dissolve or precipitate isn't tested.", "known_errors": "In our tests on 6 cases at interfaces, twice the area moved the lowest segregation energy by 0.04 eV on average (8% of the mean size, and at most 0.11 eV), and the change in the work of separation by 0.07 eV on average (8% of the mean size, and at most 0.18 eV). Harder searches on other potentials found a form over 0.05 eV lower, in the bulk or at the interface, in none of 20 random cases, and on the faces in 4 of 20. None of those tests had a compound wire or SiO2. ", "lab_check": "Too few measurements could be compared to pass or fail our segregation energies at interfaces. Against the only one, a loosely measured enthalpy at Al's interface with Al₂O₃, r²SCAN bound the guest too weakly, by 57% of the measured size.", "clean_interface": {"method": "r²SCAN", "surface_cells_of_wire_and_partner": [14, 10], "angle_between_their_shortest_lattice_vectors_deg": 10.2, "wire_strain_percent": 0, "partner_principal_strains_percent": [3.1, -2.7], "wire_thickness_A": 14.7, "partner_thickness_A": 9.2, "wire_atoms_in_a_full_layer": 14, "wire_atoms_added_at_the_interface": 0, "wires_outer_layers": [{"atoms": 14, "spacing_from_the_partners_first_layer_A": 2.31}], "pairs_across_the_interface": {"Cu-Ta": {"shortest_A": 2.53, "within_3.62_A": {"pairs_per_nm2": 58.1, "mean_A": 2.99}}}, "work_of_separation_J_m2": 3.49, "work_of_parting_one_layer_within_the_wire_J_m2": 3.08, "found_by": "learned potentials' searches over translations and the number of the wire's atoms, with the lowest forms relaxed in r²SCAN. The orientation and termination were chosen, and the interface was kept sharp."}, "in_the_perfect_crystal": [{"form": "interstitial", "r²SCAN": {"nearest_site_of_the_clean_cell_A": 1.79, "guest_to_neighbours_A": {"Cu": [1.94, 1.94, 1.94, 1.94, 1.94, 1.94]}, "guest_Voronoi_volume_A3": 7.3, "largest_move_of_the_host_A": 0.15, "guest_Bader_charge_e": -0.25}}, {"form": "in place of Cu", "r²SCAN": {"site_without_the_guest": {"neighbours": "12 Cu at a mean 2.53 Å", "Voronoi_volume_A3": 11.4}, "guest_to_neighbours_A": {"Cu": [2.45, 2.45, 2.45, 2.46, 2.46, 2.46, 2.47, 2.47, 2.47, 2.47, 2.47, 2.48]}, "guest_Voronoi_volume_A3": 10.6, "largest_move_of_the_host_A": 0.07, "guest_Bader_charge_e": -0.37, "above_the_lowest_eV": 0.14}}], "at_the_interface": [{"form": "interstitial, on the plane", "such_places_per_nm2": 1.29, "r²SCAN": {"nearest_site_of_the_clean_cell_A": 1.63, "guest_to_neighbours_A": {"Cu": [2.01, 2.01, 2.11], "Ta": [2.19, 2.19, 2.4, 2.5]}, "guest_Voronoi_volume_A3": 9.6, "largest_move_of_the_host_A": 0.42, "guest_Bader_charge_e": -1.09, "segregation_energy_eV": -1.88}}, {"form": "interstitial, on the plane", "such_places_per_nm2": 1.29, "r²SCAN": {"nearest_site_of_the_clean_cell_A": 1.83, "guest_to_neighbours_A": {"Cu": [2.03, 2.06, 2.08], "Ta": [2.19, 2.19, 2.43, 2.47]}, "guest_Voronoi_volume_A3": 9.9, "largest_move_of_the_host_A": 0.32, "guest_Bader_charge_e": -1.1, "segregation_energy_eV": -1.85}}, {"form": "interstitial, on the plane", "such_places_per_nm2": 1.29, "r²SCAN": {"nearest_site_of_the_clean_cell_A": 1.85, "guest_to_neighbours_A": {"Cu": [2.04, 2.05, 2.09], "Ta": [2.19, 2.19, 2.43, 2.46]}, "guest_Voronoi_volume_A3": 9.9, "largest_move_of_the_host_A": 0.28, "guest_Bader_charge_e": -1.1, "segregation_energy_eV": -1.83}}, {"form": "interstitial, on the plane", "such_places_per_nm2": 1.29, "r²SCAN": {"nearest_site_of_the_clean_cell_A": 1.65, "guest_to_neighbours_A": {"Cu": [2.01, 2.02, 2.1], "Ta": [2.19, 2.19, 2.39, 2.5]}, "guest_Voronoi_volume_A3": 9.6, "largest_move_of_the_host_A": 0.38, "guest_Bader_charge_e": -1.1, "segregation_energy_eV": -1.83}}, {"form": "interstitial, 0.6 Å from the plane, towards the Ta", "such_places_per_nm2": 1.29, "r²SCAN": {"nearest_site_of_the_clean_cell_A": 1.67, "guest_to_neighbours_A": {"Cu": [2.16, 2.31], "Ta": [2.18, 2.18, 2.29, 2.31, 2.66]}, "guest_Voronoi_volume_A3": 10.7, "largest_move_of_the_host_A": 0.54, "guest_Bader_charge_e": -1.36, "segregation_energy_eV": -1.67}}, {"form": "interstitial, 0.6 Å from the plane, towards the Ta", "such_places_per_nm2": 1.29, "r²SCAN": {"nearest_site_of_the_clean_cell_A": 1.66, "guest_to_neighbours_A": {"Cu": [2.16, 2.25, 2.69], "Ta": [2.18, 2.18, 2.3, 2.32, 2.69]}, "guest_Voronoi_volume_A3": 10.6, "largest_move_of_the_host_A": 0.55, "guest_Bader_charge_e": -1.34, "segregation_energy_eV": -1.67}}], "lowest_form": {"segregation_energy_eV": {"r²SCAN": -1.88, "PBEsol": -1.8, "RPBE": -1.84}, "agreement": "The methods agree on the sign. In r²SCAN, PBEsol and RPBE the interface binds the guest. They span 0.08 eV, or 4% of the largest."}, "cohesion": {"method": "The cell is parted between its two materials by 13 Å of vacuum, with a dipole correction, and relaxed. The change in the work of separation is the guest's energy on the faces less that in its lowest form at the interface (Rice and Wang's measure), so a positive one strengthens it and a negative one embrittles it. This is ideal brittle parting, with no plasticity, and it matters only as far as the guest gathers there. r²SCAN relaxed 7 of the potential's forms on the faces. The two materials stay joined at the cell's second interface.", "lab_check": "This sort missed its lab check, of the sign of a guest's effect on adhesion. With the guest in the lowest form that counted on either face, r²SCAN (in some cases r²SCAN+rVV10) had the right sign in 12 of 13 cases where it lowers a measured adhesion, and in 6 of 11 where it raises one (3 of 11 before we found values on oxides' faces unsound, and stopped counting them). With the guest kept on the wire's face those were 9 of 13 and 9 of 11. Most of the measurements are loose, and a bare face can be far more reactive than a real one.", "doubts": ["Some of these results are doubtful; see the notes after them."], "with_the_guest_on_the_face_of_the_wire": {"form": "added, 0.5 Å beneath the outermost plane of the face of Cu", "r²SCAN": {"guest_to_neighbours_A": {"Cu": [1.9, 2.02, 2.04, 2.09, 2.09, 2.32]}, "guest_Voronoi_volume_A3": 8.6, "largest_move_of_the_host_A": 1.1, "guest_Bader_charge_e": -0.24, "change_in_work_function_eV": -0.15, "segregation_energy_eV": -0.34}, "change_in_work_of_separation_eV_per_guest": {"r²SCAN": 1.54, "PBEsol": 1.46, "RPBE": 1.64}, "at_this_coverage": {"r²SCAN": {"J_m2": 0.32, "percent_of_the_clean_work": 9.1}}, "agreement": "The methods agree on the sign. In r²SCAN, PBEsol and RPBE it raises the work of this parting, which isn't the easiest. They span 0.18 eV, or 11% of the largest."}, "with_the_guest_on_the_face_of_the_other_material": {"form": "added, 0.7 Å beyond the outermost plane of the face of Ta", "r²SCAN": {"guest_to_neighbours_A": {"Ta": [2.14, 2.14, 2.3, 2.3]}, "largest_move_of_the_host_A": 0.34, "guest_Bader_charge_e": -1.38, "change_in_work_function_eV": 0.09, "segregation_energy_eV": -1.9}, "change_in_work_of_separation_eV_per_guest": {"r²SCAN": -0.02, "PBEsol": 0.13, "RPBE": -0.03}, "at_this_coverage": {"r²SCAN": {"J_m2": 0.0, "percent_of_the_clean_work": -0.1}}, "agreement": "In PBEsol it raises the work of separation of the interface. In r²SCAN and RPBE the value is within 0.05 eV of zero. They span 0.16 eV, or 123% of the largest."}, "notes_on_the_results": {"doubts": ["The clean Cu parts more easily within itself, so this isn't where the joint would break, and its own atoms may also gain by staying on the other face."]}}, "structure": {"about": "The lowest form at the interface, relaxed in r²SCAN, in Å, from the guest outwards. The interface is normal to z.", "cell": [[7.585, 4.379, 0.0], [-2.528, 8.758, 0.0], [0.913, 1.747, 23.986]], "atoms": "B 0.00 0.00 0.00; Cu -0.28 -1.42 -1.40; Cu 1.10 0.99 -1.37; Cu -1.43 0.79 -1.33; Ta -1.79 -0.54 1.15; Ta 1.79 0.42 1.20; Ta -0.66 2.10 0.97; Ta 0.60 -2.19 1.05; Cu 2.26 -1.37 -1.09; Cu -2.82 -1.43 -1.18; Ta -0.03 -0.07 3.43; Cu -0.06 3.18 -1.35; Cu 1.12 -0.59 -3.33; Cu -1.42 -0.60 -3.41; Cu -0.13 1.63 -3.40; Cu 3.53 0.79 -1.10; Cu 1.12 -3.60 -1.19; Cu -1.37 -3.54 -1.22; Cu -2.56 2.91 -1.33; Cu 2.34 3.10 -1.51; Ta 2.71 3.05 0.99; Cu -3.88 0.76 -1.48; Ta 3.88 -1.42 1.10; Ta 0.98 2.55 3.30; Ta -3.96 1.33 1.00; Ta -2.67 -3.18 1.10; Ta -2.30 1.69 3.32; Cu -0.13 -2.82 -3.36; Ta -1.03 -2.71 3.38; Ta 2.24 -1.84 3.39; Cu 2.42 1.57 -3.41; Cu -2.63 1.59 -3.46; Ta 3.30 0.80 3.44; Ta -3.34 -0.94 3.38; Ta 0.29 4.75 1.03; Cu 2.38 -2.77 -3.28; Cu 3.65 -0.61 -3.22; Ta -0.38 -4.83 1.04; Cu -2.67 -2.81 -3.28; Cu -3.90 -0.62 -3.48; Cu -1.39 3.80 -3.39; Cu 1.13 3.85 -3.46; Cu -0.11 0.16 -5.44; Ta -1.29 4.31 3.32; Cu 1.28 5.38 -1.26; Cu 1.13 -2.03 -5.40; Cu 2.41 0.14 -5.41; Ta 1.61 0.34 5.71; Ta -1.68 -0.52 5.68; Cu -1.40 -2.05 -5.42; Ta -0.66 2.10 5.64; Cu 1.16 2.36 -5.46; Cu -2.62 0.16 -5.50; Cu -1.36 2.36 -5.47; Cu -1.37 -4.98 -3.34; Ta 0.60 -2.29 5.72; Cu -2.48 -5.67 -1.19; Ta 1.99 5.18 3.32; Ta -2.05 -5.34 3.37; Cu 3.65 -2.03 -5.38; Cu -0.14 -4.23 -5.43; Ta 2.61 2.98 5.64; Ta -3.96 1.23 5.64; Cu -3.90 -2.05 -5.47; Ta 3.88 -1.41 5.71; Ta -2.69 -3.15 5.71; Cu -0.13 4.56 -5.44; Cu -3.91 2.35 -5.45; Cu 2.42 6.01 -3.40; Cu -2.67 -4.24 -5.37; Ta 0.34 4.73 5.64; Ta -0.41 -4.91 5.67; Cu 2.42 4.55 -5.48; Cu -0.12 -1.28 -7.47; Cu 1.16 0.92 -7.50; Cu -1.35 0.92 -7.54; Cu 2.40 -1.29 -7.46; Ta -0.07 -0.11 7.96; Cu -2.63 -1.28 -7.53; Cu -0.09 3.11 -7.52; Cu 1.13 -3.47 -7.47; Cu -1.40 -3.48 -7.46; Ta 0.95 2.52 7.92; Cu 3.67 0.90 -7.49; Ta -2.31 1.65 7.93; Cu 2.44 3.11 -7.53; Cu -3.89 0.91 -7.52; Cu -2.64 3.09 -7.50; Ta -1.06 -2.74 8.00; Ta 2.26 -1.87 8.03; Ta -3.34 -0.94 7.95; Ta 3.23 0.81 8.02; Ta -1.29 4.25 7.97; Cu 1.15 5.29 -7.49; Cu 1.15 -0.50 -9.52; Ta 1.99 5.15 7.92; Cu -1.35 -0.51 -9.60; Cu -2.66 -5.67 -7.46; Cu -0.08 1.68 -9.62; Ta -2.05 -5.37 7.97; Cu -0.13 -2.72 -9.50; Cu 2.43 1.68 -9.58; Cu -2.61 1.65 -9.58; Cu 2.41 -2.73 -9.50; Cu 3.67 -0.54 -9.53; Cu 0.99 0.63 10.22; Cu -2.64 -2.72 -9.57; Cu -1.66 0.44 10.22; Cu -1.37 3.84 -9.54; Cu -3.88 -0.52 -9.61; Cu 1.18 3.85 -9.59; Cu -0.39 -1.61 10.32; Cu -0.52 2.64 10.16; Cu 2.29 2.81 10.14; Cu -1.39 -4.93 -9.50; Cu 2.02 -1.61 10.54; Cu -2.87 -1.77 10.34; Cu -5.16 1.64 -9.53; Cu -2.99 2.82 10.24; Cu 0.71 -3.74 10.37; Cu 3.39 0.46 10.52; Cu -1.78 -3.92 10.33; Cu 0.65 4.83 10.14; Cu 4.46 -1.77 10.23; Cu 1.15 -1.94 -11.49; Cu -0.07 0.27 -11.71; Cu 2.43 0.25 -11.58; Cu 3.47 5.01 10.16; Cu -1.33 -1.94 -11.63; Cu -2.63 0.21 -11.69; Cu -1.38 2.40 -11.67; Cu 1.18 2.44 -11.75; Cu -0.13 -4.16 -11.50; Cu 3.70 -2.02 -11.53; Cu -3.88 -1.97 -11.67; Cu 2.42 -4.20 -11.59; Cu -2.61 -4.18 -11.57; Cu -5.15 0.22 -11.68; Cu -1.37 -6.36 -11.58"}, "run_times": ["relaxations with the learned potential PET-MAD, which propose the guest's sites, 4 runs (108 to 138 atoms): 158 to 417 s each on 16 vCPUs (AMD EPYC, Intel Xeon).", "r²SCAN relaxation, 17 runs (108 to 139 atoms): 95 to 3,707 s each on 8 vCPUs (AMD EPYC, Intel Xeon).", "r²SCAN single point, with a search for lower electronic states, in the DFT code, 7 runs (108 to 139 atoms): 354 to 2,790 s each on 16 vCPUs (AMD EPYC, Intel Xeon).", "r²SCAN single point, with a search for lower electronic states, in the DFT code, 2 runs (109 to 138 atoms): 45 to 59 s each on one H200.", "r²SCAN single point, with a search for lower electronic states, in the DFT code, 4 runs (108 to 139 atoms): 37 to 150 s each on one H100.", "PBEsol stresses of the perfect crystal, for its lattice, in the DFT code (1 atoms): 4 s on 16 vCPUs (AMD EPYC).", "PBEsol single point, with a search for lower electronic states, in the DFT code, 2 runs (108 to 109 atoms): 319 to 553 s each on 8 vCPUs (AMD EPYC).", "RPBE stresses of the perfect crystal, for its lattice, in the DFT code (1 atoms): 5 s on 16 vCPUs (AMD EPYC).", "RPBE single point, with a search for lower electronic states, in the DFT code, 2 runs (108 to 109 atoms): 466 to 573 s each on 8 vCPUs (AMD EPYC).", "PBEsol single point, with a search for lower electronic states, in the DFT code (139 atoms): 1,033 s on 16 vCPUs (Intel Xeon).", "PBEsol single point, with a search for lower electronic states, in the DFT code, 4 runs (138 to 139 atoms): 29 to 47 s each on one H100.", "RPBE single point, with a search for lower electronic states, in the DFT code (139 atoms): 1,231 s on 16 vCPUs (Intel Xeon).", "RPBE single point, with a search for lower electronic states, in the DFT code, 3 runs (138 to 139 atoms): 28 to 44 s each on one H100.", "r²SCAN relaxation (138 atoms): 17 s on one H200.", "r²SCAN relaxation, 4 runs (137 to 139 atoms): 284 to 1,064 s each on 16 vCPUs (AMD EPYC, Intel Xeon).", "r²SCAN relaxation, 7 runs (138 to 139 atoms): 20 to 28 s each on one H100.", "RPBE single point, with a search for lower electronic states, in the DFT code (138 atoms): 44 s on one H200."]}